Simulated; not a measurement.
{"material": "amorphous Hf₀.₇B₀.₃O₁.₈₅ on GaP", "family": "amorphous insulators on silicon, germanium and other cubic channels", "design": {"channel": "GaP", "host": "Hf", "guest": "B", "share": 0.3, "nitrogen": 0}, "what": "one periodic stack of amorphous Hf₀.₇B₀.₃O₁.₈₅ and GaP(001), with two interfaces", "formula": "Ga48Hf28B12O86P40", "method": "A stack is periodic, with two abrupt interfaces on GaP(001), and has no native oxide, interlayer, hydrogen or fixed charge. Both of the channel's faces end in Ga. The insulator has just enough extra anions to take the electrons of the faces' cut bonds. The insulator was melted and quenched between the faces by the learned potential PET-MAD, with every mass set to 25 u, under restraints that keep the channel whole, its back bonds free of anions, the anions apart and the film unpolarised. Then r²SCAN relaxed it for up to about eight steps at one k-point, with the channel's inner planes held, and lined up the two sides by the potentials at their atoms. The insulator's edges are medians over 6 cells of the glass alone, which PET-MAD quenched and r²SCAN relaxed. They are from PBE0 with 1/ε∞ of exact exchange, in one snapshot of PET-MAD's zero-point and 300 K vibrations. The channel's edges are HSE06's at r²SCAN's lattice, with the valence edge raised as spin–orbit coupling raises r²SCAN's. The code is our DFT code, but for the channel's lattice and spin–orbit shift and the glass's ε∞, which are VASP's.", "check_against_measurements": {"summary": "This method failed its check, against internal photoemission from one group on 12 channels and photoemission from seven groups on silicon. Between channels, a change in the insulator's conduction edge over the channel's valence edge was 0.68 eV off (root mean square), where 0.5 was allowed and predicting no change gives 0.70. A change of insulator was 0.69 eV off for electrons, against 0.64, and 0.87 for holes, against 0.92. Without silica, both were about twice as far off as predicting no change. Against internal photoemission, the conduction edges of insulators other than silica lay 0.5 eV too low on silicon, on average, and 0.5 eV too high on germanium. Barriers for holes were 0.7 eV too high on average, and Al₂O₃'s and HfO₂'s on silicon 0.9 to 2.3 eV too high. Nine of the alloy channels weren't compared, SiGe among them. The channel's gap, which the barrier for electrons subtracts, is unchecked, as are the density, the permittivity and the bonds.", "properties": {}}, "caveats": ["The potential feels no long-range field, and it sets where the ions near the interface end up, and so the interface's dipole. Melting eight pairs again in r²SCAN moved their mean barriers by up to 0.7 eV, and the standard errors leave that out.", "A stack has a gap if r²SCAN gives it over 0.3 eV at its one k-point. The others are averaged in, and the mean is unsound if they are the majority.", "By our own rule, a cell is partly crystallised if its cations' strongest Bragg peak is over half a perfect crystal's. Glassy ones have 0.15 to 0.4 of it, and some lie between.", "The hybrid's gaps of these glasses can miss those of real films by about 2 eV either way. Silica's is 9.9 eV against a measured 8.9 (Afanas'ev and Stesmans, 2000)."], "this_stack": {"electron_barrier_ev": 1.38, "hole_barrier_ev": 3.198, "r2scan_gap_at_one_k_point_ev": 2.227}, "mean_of_all_stacks": {"electron_barrier_ev": 1.856, "hole_barrier_ev": 2.72, "percent_with_a_gap": 100.0}, "partly_crystallised": false, "strongest_bragg_peak_of_the_cations": 0.161, "mean_atom_of_the_channel_faces": {"bonds_to_insulator_anions": 2.062, "bonds_to_insulator_cations": 0.0, "bonds_along_the_face": 0.0, "share_with_under_four_bonds": 0.0}, "largest_force_left_ev_angstrom": 0.079, "quench_ps": 13.8, "structure_from_learned_potential": {"lattice_angstrom": [[10.9, 0.0, 0.0], [0.0, 10.9, 0.0], [0.0, 0.0, 28.815]], "sites_fractional": [["Ga", 0.0363, 0.0012, 0.4711], ["Ga", 0.211, 0.2557, 0.4746], ["Ga", 0.987, 0.4943, 0.4762], ["Ga", 0.2902, 0.7695, 0.4673], ["Ga", 0.5031, 0.0058, 0.4674], ["Ga", 0.787, 0.255, 0.4738], ["Ga", 0.5043, 0.4639, 0.4872], ["Ga", 0.7264, 0.7655, 0.4781], ["P", 0.1194, 0.3904, 0.4228], ["P", 0.3664, 0.1382, 0.4301], ["P", 0.1418, 0.8704, 0.4228], ["P", 0.3956, 0.6122, 0.4297], ["P", 0.6323, 0.3645, 0.4319], ["P", 0.8845, 0.1112, 0.4251], ["P", 0.6283, 0.8831, 0.4211], ["P", 0.8651, 0.6338, 0.4329], ["Ga", 0.0009, 0.2505, 0.3786], ["Ga", 0.257, 0.0076, 0.3778], ["Ga", 0.9972, 0.7477, 0.3804], ["Ga", 0.2578, 0.5052, 0.3795], ["Ga", 0.5002, 0.2512, 0.3808], ["Ga", 0.7547, 0.0031, 0.3763], ["Ga", 0.5032, 0.7471, 0.379], ["Ga", 0.748, 0.5024, 0.3818], ["P", 0.125, 0.125, 0.331], ["P", 0.375, 0.375, 0.331], ["P", 0.125, 0.625, 0.331], ["P", 0.375, 0.875, 0.331], ["P", 0.625, 0.125, 0.331], ["P", 0.875, 0.375, 0.331], ["P", 0.625, 0.625, 0.331], ["P", 0.875, 0.875, 0.331], ["Ga", 0.0, 0.0, 0.2837], ["Ga", 0.25, 0.25, 0.2837], ["Ga", 0.0, 0.5, 0.2837], ["Ga", 0.25, 0.75, 0.2837], ["Ga", 0.5, 0.0, 0.2837], ["Ga", 0.75, 0.25, 0.2837], ["Ga", 0.5, 0.5, 0.2837], ["Ga", 0.75, 0.75, 0.2837], ["P", 0.125, 0.375, 0.2364], ["P", 0.375, 0.125, 0.2364], ["P", 0.125, 0.875, 0.2364], ["P", 0.375, 0.625, 0.2364], ["P", 0.625, 0.375, 0.2364], ["P", 0.875, 0.125, 0.2364], ["P", 0.625, 0.875, 0.2364], ["P", 0.875, 0.625, 0.2364], ["Ga", 0.0, 0.25, 0.1891], ["Ga", 0.25, 0.0, 0.1891], ["Ga", 0.0, 0.75, 0.1891], ["Ga", 0.25, 0.5, 0.1891], ["Ga", 0.5, 0.25, 0.1891], ["Ga", 0.75, 0.0, 0.1891], ["Ga", 0.5, 0.75, 0.1891], ["Ga", 0.75, 0.5, 0.1891], ["P", 0.125, 0.125, 0.1419], ["P", 0.375, 0.375, 0.1419], ["P", 0.125, 0.625, 0.1419], ["P", 0.375, 0.875, 0.1419], ["P", 0.625, 0.125, 0.1419], ["P", 0.875, 0.375, 0.1419], ["P", 0.625, 0.625, 0.1419], ["P", 0.875, 0.875, 0.1419], ["Ga", 0.0021, 0.9999, 0.0984], ["Ga", 0.2592, 0.2478, 0.0912], ["Ga", 0.0061, 0.4948, 0.0959], ["Ga", 0.2526, 0.7504, 0.0954], ["Ga", 0.4965, 0.9981, 0.0918], ["Ga", 0.7492, 0.2498, 0.096], ["Ga", 0.4965, 0.5018, 0.0912], ["Ga", 0.7532, 0.742, 0.0958], ["P", 0.1392, 0.3856, 0.0468], ["P", 0.3741, 0.1164, 0.036], ["P", 0.1253, 0.8806, 0.0511], ["P", 0.3772, 0.6411, 0.0452], ["P", 0.6255, 0.3645, 0.0447], ["P", 0.8835, 0.126, 0.0535], ["P", 0.6303, 0.8669, 0.0506], ["P", 0.8762, 0.612, 0.0482], ["Ga", 0.0141, 0.2464, 0.0082], ["Ga", 0.209, 0.0037, 0.9916], ["Ga", 0.9932, 0.7579, 0.0097], ["Ga", 0.2287, 0.5518, 0.9977], ["Ga", 0.5441, 0.2096, 0.9941], ["Ga", 0.772, 0.9863, 0.0113], ["Ga", 0.5235, 0.7518, 0.9948], ["Ga", 0.7825, 0.4554, 0.0023], ["Hf", 0.9974, 0.5594, 0.5974], ["O", 0.3673, 0.384, 0.511], ["Hf", 0.2241, 0.6709, 0.7928], ["O", 0.4012, 0.5956, 0.7932], ["O", 0.4778, 0.9905, 0.6605], ["O", 0.5641, 0.9068, 0.5875], ["Hf", 0.7603, 0.998, 0.8002], ["Hf", 0.4978, 0.6339, 0.7348], ["O", 0.0574, 0.0519, 0.7627], ["O", 0.66, 0.0794, 0.9765], ["O", 0.7822, 0.7077, 0.8706], ["O", 0.0761, 0.724, 0.8305], ["O", 0.4842, 0.6019, 0.584], ["O", 0.3678, 0.3375, 0.6853], ["O", 0.6704, 0.4231, 0.8068], ["Hf", 0.7289, 0.4707, 0.6757], ["O", 0.814, 0.8354, 0.7784], ["O", 0.0175, 0.567, 0.531], ["Hf", 0.2011, 0.2951, 0.6561], ["O", 0.5437, 0.6003, 0.9673], ["O", 0.797, 0.2776, 0.8868], ["Hf", 0.3504, 0.5037, 0.8638], ["O", 0.0406, 0.2457, 0.885], ["O", 0.3182, 0.1216, 0.6315], ["O", 0.8768, 0.3804, 0.715], ["O", 0.7853, 0.5094, 0.94], ["O", 0.7916, 0.1718, 0.764], ["B", 0.9326, 0.8369, 0.5444], ["Hf", 0.2506, 0.0151, 0.7704], ["Hf", 0.0319, 0.5011, 0.7116], ["O", 0.255, 0.8441, 0.7812], ["B", 0.2354, 0.093, 0.5934], ["O", 0.4442, 0.0073, 0.7859], ["O", 0.2968, 0.193, 0.7997], ["Hf", 0.8061, 0.3012, 0.8188], ["Hf", 0.4594, 0.7799, 0.5504], ["O", 0.5476, 0.4506, 0.7124], ["O", 0.0928, 0.1414, 0.4983], ["Hf", 0.685, 0.1431, 0.694], ["O", 0.8959, 0.4552, 0.8433], ["O", 0.5124, 0.8156, 0.7502], ["O", 0.6087, 0.0561, 0.5126], ["B", 0.0327, 0.0503, 0.8096], ["Hf", 0.9881, 0.2392, 0.5525], ["O", 0.1474, 0.184, 0.5942], ["O", 0.665, 0.0536, 0.6288], ["O", 0.2516, 0.9985, 0.5653], ["O", 0.9168, 0.0614, 0.5881], ["O", 0.2761, 0.7257, 0.5285], ["O", 0.9584, 0.7668, 0.5817], ["O", 0.8953, 0.3394, 0.9778], ["B", 0.569, 0.4374, 0.832], ["O", 0.1339, 0.0552, 0.8385], ["O", 0.8982, 0.5861, 0.6667], ["O", 0.4238, 0.8669, 0.96], ["O", 0.6805, 0.6391, 0.7114], ["Hf", 0.3232, 0.597, 0.6232], ["O", 0.2786, 0.6709, 0.8727], ["B", 0.3639, 0.0442, 0.6657], ["O", 0.0923, 0.1267, 0.9713], ["Hf", 0.8365, 0.7361, 0.7199], ["Hf", 0.0364, 0.0564, 0.9069], ["O", 0.4655, 0.365, 0.8269], ["O", 0.4097, 0.8819, 0.493], ["O", 0.1232, 0.6797, 0.9732], ["O", 0.7059, 0.9626, 0.8643], ["O", 0.6276, 0.0024, 0.7458], ["Hf", 0.154, 0.2901, 0.8307], ["O", 0.1695, 0.3402, 0.531], ["O", 0.8884, 0.8682, 0.6799], ["O", 0.2682, 0.3359, 0.8894], ["O", 0.3037, 0.4917, 0.9404], ["O", 0.1109, 0.3996, 0.9456], ["O", 0.0329, 0.8893, 0.5229], ["O", 0.6584, 0.7895, 0.9406], ["O", 0.2016, 0.4677, 0.8222], ["O", 0.1198, 0.4636, 0.6504], ["O", 0.1295, 0.911, 0.6374], ["O", 0.5234, 0.2388, 0.7309], ["O", 0.9197, 0.3474, 0.4957], ["Hf", 0.9707, 0.2198, 0.7279], ["O", 0.3447, 0.7788, 0.6081], ["B", 0.463, 0.9466, 0.931], ["O", 0.9553, 0.3768, 0.5941], ["O", 0.4954, 0.0291, 0.9035], ["B", 0.5235, 0.9343, 0.7587], ["B", 0.2234, 0.3995, 0.9272], ["O", 0.2987, 0.4169, 0.5925], ["Hf", 0.6763, 0.1398, 0.9066], ["O", 0.1527, 0.6538, 0.6087], ["B", 0.476, 0.3464, 0.7068], ["Hf", 0.8072, 0.8685, 0.9118], ["Hf", 0.7352, 0.0288, 0.5583], ["B", 0.5612, 0.9799, 0.6249], ["O", 0.9198, 0.61, 0.7615], ["O", 0.6394, 0.1697, 0.8323], ["O", 0.9219, 0.0483, 0.8303], ["O", 0.5486, 0.5268, 0.8661], ["Hf", 0.1245, 0.7404, 0.9042], ["O", 0.3067, 0.0368, 0.7068], ["O", 0.9914, 0.2773, 0.7967], ["O", 0.6721, 0.5223, 0.6142], ["O", 0.1536, 0.6165, 0.7356], ["O", 0.9857, 0.8643, 0.8938], ["O", 0.8034, 0.1848, 0.5329], ["Hf", 0.9427, 0.4075, 0.9123], ["B", 0.2809, 0.3851, 0.5464], ["Hf", 0.6552, 0.6154, 0.9155], ["O", 0.6085, 0.4688, 0.5373], ["O", 0.6805, 0.2982, 0.664], ["Hf", 0.9822, 0.0038, 0.6486], ["O", 0.1754, 0.9315, 0.9333], ["O", 0.0063, 0.5923, 0.8983], ["Hf", 0.1687, 0.827, 0.5787], ["O", 0.856, 0.0551, 0.9242], ["O", 0.8583, 0.1161, 0.6853], ["O", 0.1225, 0.3381, 0.7233], ["O", 0.5644, 0.2621, 0.9345], ["O", 0.8756, 0.8638, 0.9816], ["B", 0.5911, 0.5287, 0.5775], ["O", 0.8143, 0.8707, 0.528], ["Hf", 0.9182, 0.6351, 0.8327], ["O", 0.3803, 0.626, 0.6865], ["O", 0.606, 0.719, 0.5168], ["O", 0.0819, 0.1537, 0.6764], ["Hf", 0.4845, 0.194, 0.796]]}, "structure_after_r2scan": {"lattice_angstrom": [[10.9, 0.0, 0.0], [0.0, 10.9, 0.0], [0.0, 0.0, 28.815]], "sites_fractional": [["Ga", 0.0242, 0.9981, 0.4737], ["Ga", 0.2025, 0.2519, 0.4734], ["Ga", 0.9886, 0.4967, 0.4736], ["Ga", 0.2851, 0.7695, 0.4669], ["Ga", 0.4965, 0.0073, 0.4655], ["Ga", 0.7785, 0.2606, 0.4715], ["Ga", 0.4932, 0.4692, 0.4855], ["Ga", 0.7209, 0.7696, 0.4766], ["P", 0.1171, 0.3886, 0.421], ["P", 0.3599, 0.1388, 0.4293], ["P", 0.1346, 0.8716, 0.4243], ["P", 0.3905, 0.6139, 0.429], ["P", 0.6251, 0.3688, 0.4308], ["P", 0.879, 0.112, 0.4255], ["P", 0.6228, 0.8841, 0.4197], ["P", 0.8615, 0.636, 0.4325], ["Ga", 0.9982, 0.2481, 0.3783], ["Ga", 0.2531, 0.0049, 0.3781], ["Ga", 0.9955, 0.7473, 0.3804], ["Ga", 0.2561, 0.5038, 0.3786], ["Ga", 0.498, 0.2504, 0.3804], ["Ga", 0.7532, 0.0022, 0.376], ["Ga", 0.5008, 0.7461, 0.3783], ["Ga", 0.7468, 0.5023, 0.3816], ["P", 0.125, 0.125, 0.331], ["P", 0.375, 0.375, 0.331], ["P", 0.125, 0.625, 0.331], ["P", 0.375, 0.875, 0.331], ["P", 0.625, 0.125, 0.331], ["P", 0.875, 0.375, 0.331], ["P", 0.625, 0.625, 0.331], ["P", 0.875, 0.875, 0.331], ["Ga", 0.0, 0.0, 0.2837], ["Ga", 0.25, 0.25, 0.2837], ["Ga", 0.0, 0.5, 0.2837], ["Ga", 0.25, 0.75, 0.2837], ["Ga", 0.5, 0.0, 0.2837], ["Ga", 0.75, 0.25, 0.2837], ["Ga", 0.5, 0.5, 0.2837], ["Ga", 0.75, 0.75, 0.2837], ["P", 0.125, 0.375, 0.2364], ["P", 0.375, 0.125, 0.2364], ["P", 0.125, 0.875, 0.2364], ["P", 0.375, 0.625, 0.2364], ["P", 0.625, 0.375, 0.2364], ["P", 0.875, 0.125, 0.2364], ["P", 0.625, 0.875, 0.2364], ["P", 0.875, 0.625, 0.2364], ["Ga", 0.0, 0.25, 0.1891], ["Ga", 0.25, 0.0, 0.1891], ["Ga", 0.0, 0.75, 0.1891], ["Ga", 0.25, 0.5, 0.1891], ["Ga", 0.5, 0.25, 0.1891], ["Ga", 0.75, 0.0, 0.1891], ["Ga", 0.5, 0.75, 0.1891], ["Ga", 0.75, 0.5, 0.1891], ["P", 0.125, 0.125, 0.1419], ["P", 0.375, 0.375, 0.1419], ["P", 0.125, 0.625, 0.1419], ["P", 0.375, 0.875, 0.1419], ["P", 0.625, 0.125, 0.1419], ["P", 0.875, 0.375, 0.1419], ["P", 0.625, 0.625, 0.1419], ["P", 0.875, 0.875, 0.1419], ["Ga", 0.0005, 0.0013, 0.0979], ["Ga", 0.2569, 0.2496, 0.0908], ["Ga", 0.0044, 0.4964, 0.0952], ["Ga", 0.25, 0.7525, 0.0951], ["Ga", 0.4948, 0.999, 0.0914], ["Ga", 0.7478, 0.251, 0.0955], ["Ga", 0.4952, 0.5021, 0.0913], ["Ga", 0.7512, 0.7441, 0.0956], ["P", 0.1371, 0.3877, 0.0452], ["P", 0.3688, 0.1165, 0.0352], ["P", 0.1217, 0.8815, 0.0496], ["P", 0.3725, 0.6398, 0.0448], ["P", 0.6221, 0.3656, 0.0441], ["P", 0.8812, 0.1268, 0.0522], ["P", 0.6281, 0.8681, 0.0493], ["P", 0.8727, 0.6134, 0.0473], ["Ga", 0.0101, 0.2489, 0.0065], ["Ga", 0.2019, 0.0048, 0.9893], ["Ga", 0.9872, 0.76, 0.0082], ["Ga", 0.2223, 0.5557, 0.9956], ["Ga", 0.5369, 0.2126, 0.9937], ["Ga", 0.7685, 0.9888, 0.0091], ["Ga", 0.5172, 0.7499, 0.9954], ["Ga", 0.7769, 0.4588, 0.0012], ["Hf", 0.9856, 0.573, 0.5918], ["O", 0.3547, 0.389, 0.5083], ["Hf", 0.2102, 0.6816, 0.7896], ["O", 0.3872, 0.6066, 0.7898], ["O", 0.4646, 0.0065, 0.6566], ["O", 0.5552, 0.9168, 0.5851], ["Hf", 0.7398, 0.01, 0.799], ["Hf", 0.481, 0.6473, 0.731], ["O", 0.0374, 0.0603, 0.7593], ["O", 0.6549, 0.0848, 0.9758], ["O", 0.7726, 0.7102, 0.868], ["O", 0.0648, 0.7291, 0.8284], ["O", 0.4671, 0.6052, 0.5817], ["O", 0.3513, 0.355, 0.6829], ["O", 0.6626, 0.4319, 0.8065], ["Hf", 0.7128, 0.4822, 0.6744], ["O", 0.7877, 0.8532, 0.7723], ["O", 0.0327, 0.5659, 0.5277], ["Hf", 0.1852, 0.3098, 0.6542], ["O", 0.5413, 0.5998, 0.9672], ["O", 0.7867, 0.2816, 0.8857], ["Hf", 0.3389, 0.5132, 0.8601], ["O", 0.0307, 0.2491, 0.8829], ["O", 0.3068, 0.1422, 0.6305], ["O", 0.8603, 0.3917, 0.7136], ["O", 0.7786, 0.5143, 0.9387], ["O", 0.7733, 0.1825, 0.7615], ["B", 0.9121, 0.8305, 0.5421], ["Hf", 0.231, 0.0253, 0.7675], ["Hf", 0.0143, 0.5138, 0.7081], ["O", 0.2311, 0.8529, 0.7722], ["B", 0.2262, 0.1119, 0.5924], ["O", 0.4182, 0.0116, 0.7886], ["O", 0.281, 0.2047, 0.7966], ["Hf", 0.7954, 0.3066, 0.8179], ["Hf", 0.458, 0.7823, 0.5491], ["O", 0.5316, 0.4632, 0.7114], ["O", 0.0823, 0.141, 0.4981], ["Hf", 0.6672, 0.154, 0.6926], ["O", 0.8912, 0.4567, 0.8415], ["O", 0.4921, 0.83, 0.7468], ["O", 0.6018, 0.0646, 0.5091], ["B", 0.0143, 0.0585, 0.8065], ["Hf", 0.9761, 0.2499, 0.5504], ["O", 0.1334, 0.1966, 0.5934], ["O", 0.6521, 0.0683, 0.6259], ["O", 0.2484, 0.0188, 0.5639], ["O", 0.9049, 0.0676, 0.5857], ["O", 0.2728, 0.7288, 0.5285], ["O", 0.9024, 0.7412, 0.5734], ["O", 0.8896, 0.3422, 0.9766], ["B", 0.558, 0.4452, 0.8299], ["O", 0.1172, 0.0579, 0.8347], ["O", 0.8809, 0.596, 0.6649], ["O", 0.4152, 0.8636, 0.9603], ["O", 0.6632, 0.6527, 0.7086], ["Hf", 0.3015, 0.607, 0.6201], ["O", 0.2684, 0.6801, 0.8692], ["B", 0.3536, 0.0631, 0.6639], ["O", 0.0861, 0.1288, 0.9687], ["Hf", 0.8203, 0.7467, 0.7169], ["Hf", 0.0254, 0.0604, 0.9049], ["O", 0.4546, 0.3737, 0.8226], ["O", 0.4047, 0.8828, 0.4919], ["O", 0.1175, 0.6837, 0.9708], ["O", 0.6946, 0.9678, 0.8632], ["O", 0.5971, 0.0249, 0.7474], ["Hf", 0.1415, 0.2994, 0.8284], ["O", 0.1581, 0.341, 0.5279], ["O", 0.874, 0.8755, 0.6754], ["O", 0.2586, 0.3448, 0.8858], ["O", 0.2955, 0.4996, 0.9373], ["O", 0.1037, 0.4046, 0.9433], ["O", 0.0226, 0.8816, 0.5271], ["O", 0.6495, 0.7915, 0.9383], ["O", 0.1886, 0.4767, 0.819], ["O", 0.1107, 0.4828, 0.6475], ["O", 0.1134, 0.9224, 0.6336], ["O", 0.5027, 0.2516, 0.729], ["O", 0.9124, 0.3536, 0.4926], ["Hf", 0.9534, 0.2302, 0.7253], ["O", 0.3397, 0.7903, 0.6067], ["B", 0.4553, 0.9441, 0.9318], ["O", 0.943, 0.3873, 0.5916], ["O", 0.4859, 0.0289, 0.9049], ["B", 0.4988, 0.9466, 0.7592], ["B", 0.2153, 0.407, 0.9243], ["O", 0.2805, 0.429, 0.5887], ["Hf", 0.6659, 0.1444, 0.9061], ["O", 0.1344, 0.6778, 0.6059], ["B", 0.4585, 0.3602, 0.7056], ["Hf", 0.7975, 0.871, 0.9095], ["Hf", 0.7256, 0.0381, 0.5554], ["B", 0.55, 0.9936, 0.6216], ["O", 0.9042, 0.623, 0.7599], ["O", 0.6244, 0.1767, 0.8313], ["O", 0.9035, 0.0591, 0.8275], ["O", 0.536, 0.5348, 0.8639], ["Hf", 0.1159, 0.7474, 0.9024], ["O", 0.2983, 0.0556, 0.7054], ["O", 0.9795, 0.2825, 0.7939], ["O", 0.653, 0.5285, 0.6133], ["O", 0.1378, 0.6238, 0.7335], ["O", 0.9756, 0.8696, 0.8903], ["O", 0.7925, 0.1952, 0.5312], ["Hf", 0.9345, 0.4121, 0.9116], ["B", 0.2668, 0.3922, 0.5431], ["Hf", 0.6461, 0.6175, 0.9141], ["O", 0.5937, 0.4699, 0.5366], ["O", 0.6638, 0.3087, 0.6637], ["Hf", 0.967, 0.0156, 0.6468], ["O", 0.1671, 0.9338, 0.9304], ["O", 0.9973, 0.5972, 0.8966], ["Hf", 0.1763, 0.8467, 0.5771], ["O", 0.8467, 0.058, 0.9226], ["O", 0.8406, 0.1251, 0.6832], ["O", 0.104, 0.3506, 0.7193], ["O", 0.5537, 0.2656, 0.9336], ["O", 0.8702, 0.8643, 0.9788], ["B", 0.5739, 0.5319, 0.5761], ["O", 0.8059, 0.8852, 0.5213], ["Hf", 0.9092, 0.6367, 0.8317], ["O", 0.3635, 0.6372, 0.6829], ["O", 0.6031, 0.7197, 0.5159], ["O", 0.0661, 0.1643, 0.6745], ["Hf", 0.47, 0.1992, 0.7937]]}, "definitions": "The barrier for holes is the channel's valence edge less the insulator's, and that for electrons is the insulator's conduction edge less the channel's. By our own rule, the glass's valence edge passes over one filled level for every 20 anions, which in oxides usually puts it 0.2 to 0.7 eV under the highest, and with nitrogen can put it further. Its conduction edge passes over up to as many empty levels that are spread over fewer than ten atoms.", "run_times": ["r²SCAN and HSE06 on the channel's crystal in our DFT code (8 atoms): 15 s on 16 vCPUs (AMD EPYC).", "melt, quench and vibrations of the glass with PET-MAD, 6 runs (114 atoms): 2,538 to 2,713 s each on 4 vCPUs (AMD EPYC).", "r²SCAN relaxation of the glass in our DFT code, 6 runs (114 atoms): 170 to 969 s each on 16 vCPUs (AMD EPYC, Intel Xeon).", "levels of the glass in our DFT code, once with HSE06 and twice with dielectric-dependent PBE0, 6 runs (114 atoms): 505 to 909 s each on 16 vCPUs (AMD EPYC, Intel Xeon).", "melt and quench of the insulator on the channel with PET-MAD, 10 runs (214 atoms): 488 to 1,560 s each on 16 vCPUs (AMD EPYC, Intel Xeon).", "r²SCAN relaxation of the stack in our DFT code, 10 runs (214 atoms): 179 to 693 s each on 16 vCPUs (AMD EPYC, Intel Xeon)."]}